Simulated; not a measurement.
{"formula": "V2NiGe", "space_group": "P4/mmm", "property": "electric field gradients and quadrupole couplings", "method": {"name": "r²SCAN", "program": "our DFT code", "known_error": "In our tests on 74 crystals, none a known magnet or with a U, 83 quadrupole couplings lay typically 10% from the measured ones, but small ones can be far off, and in four salts with nearly degenerate d orbitals Fe's Mössbauer splittings were mostly 1.6 to 3 times too large."}, "notes": ["The gradients are for atoms at rest. Vzz is the tensor's principal value of largest size. A coupling is the size of eQVzz/h, for the isotope's tabulated quadrupole moment Q (Stone, IAEA, INDC(NDS)-0833, 2021).", "The gradient at Ni is less sure than the known error says. In our repeats of gradients over 0.3 × 10²¹ V/m² that passed our other checks, our DFT code's and VASP's sizes differed by over a quarter at 17 of 48 sites of Ni and 12 of 44 of Ir, against 4% of all others.", "The gradients are those of the magnetic state, whose order, uneven filling of the orbitals or slight distortion can give a site a gradient or an asymmetry that the structure's symmetry forbids. Where it makes a site's atoms differ, the largest is given. An NQR line leaves out the hyperfine field of that order, which would split it.", "The remaining notes are on the crystal's structure and ground state.", "r²SCAN can give a metal moments that are too large, or that the real one lacks, and can choose the wrong order."], "caution": "Some of these results are doubtful; see the notes after them.", "values": {"sites": {"V": {"Vzz_1e21_V_per_m2": -2.34, "asymmetry": 0.98, "isotope": "51V", "quadrupole_coupling_size_MHz": 2.94, "highest_NQR_line_MHz": 0.565}, "Ni": {"Vzz_1e21_V_per_m2": -4.56, "asymmetry": 0.0, "isotope": "61Ni", "quadrupole_coupling_size_MHz": 17.9, "highest_NQR_line_MHz": 8.93}, "Ge": {"Vzz_1e21_V_per_m2": -5.6, "asymmetry": 0.0, "isotope": "73Ge", "quadrupole_coupling_size_MHz": 26.5, "highest_NQR_line_MHz": 4.42}}}, "structure": {"cell": {"a": 3.573, "c": 4.003}, "sites": [["V", "2e", 0, 0.5, 0.5], ["Ni", "1a", 0, 0, 0], ["Ge", "1c", 0.5, 0.5, 0]], "relaxed_in": "r²SCAN", "starting_structure": "a calculated one from the Alexandria database"}, "ground_state": {"method": "r²SCAN", "program": "our DFT code", "energy_above_hull_meV_per_atom": 16, "magnetic_order": "antiferromagnetic"}, "notes_on_the_results": {"notes": ["By Löwdin's projections, V's d orbitals hold 4.03 electrons, and dxy + dx²−y² − (dxz + dyz)/2 − dz² is −0.06, with z along the axis of Vzz. These counts move charge from anions to cations, so they compare only between sites with like neighbours, and to about 0.03 electron. A positive imbalance makes Vzz more positive, but uneven p orbitals, which aren't counted, often outweigh it.", "At Ni and Ge, a coarser mesh of k-points may change the gradient by up to a quarter, or by 0.04 × 10²¹ V/m² where it is small.", "Where the asymmetry is near 1, Vzz's sign and axis say little."]}, "run_times": {"this_property": ["Our DFT code, r²SCAN single point with electric field gradients, 2 runs (8 atoms, spin-polarised): 22 s (1,800 k-points) and 33 s (3,584 k-points) on 16 vCPUs (AMD EPYC).", "Our DFT code, r²SCAN single point (8 atoms, 2,028 k-points, spin-polarised): 31 s on 16 vCPUs (AMD EPYC).", "Together these used 23 vCPU-minutes."]}}